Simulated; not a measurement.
{"formula": "Ti3VW", "space_group": "P-1", "property": "Bader charges", "method": {"name": "r²SCAN, with Bader's analysis of the density", "program": "our DFT code", "known_error": "In our tests on over 100 crystals, our DFT code's and VASP's mean charges of an element differed by 0.01 e in the median, and by about 0.3 e at most, in perchlorates, where our DFT code's match a calculation with all the electrons."}, "notes": ["Sites are numbered by element in the order of the structure's list, and are given only where an element's atoms differ by 0.05 e or more.", "A Bader charge is not an oxidation state: in a salt it's usually smaller, and in an alloy it also counts how the atoms share the space.", "Our own script averages the atoms' charges, and gives any maximum of the density on a bond between two like atoms of a non-metal or metalloid to those atoms.", "Electrons between the atoms, as in an electride, count as an atom's unless the density has a maximum there.", "The values leave out spin–orbit coupling.", "The remaining notes are on the crystal's structure and ground state.", "r²SCAN can give a metal moments that are too large, or that the real one lacks, and can choose the wrong order."], "structure": {"cell": {"a": 2.826, "b": 6.88, "c": 8.87, "alpha": 108.22, "beta": 90.03, "gamma": 98.69}, "sites": [["Ti", "2i", 0.129, 0.1114, 0.1616], ["Ti", "2i", 0.3729, 0.7015, 0.5468], ["Ti", "2i", 0.3773, 0.6999, 0.0508], ["V", "2i", 0.1758, 0.1093, 0.6486], ["W", "2i", 0.0191, 0.4926, 0.7482]], "relaxed_in": "r²SCAN", "starting_structure": "a calculated one from the Alexandria database"}, "values": {"mean_charges_e": {"Ti": 0.69, "V": -0.27, "W": -1.8}, "charges_of_unlike_sites_e": {"Ti1": 0.43, "Ti2": 0.87, "Ti3": 0.77}, "mean_basin_volumes_Å3": {"Ti": 13.2, "V": 16.7, "W": 24.7}}, "ground_state": {"method": "r²SCAN", "program": "our DFT code", "energy_above_hull_meV_per_atom": 65, "magnetic_order": "antiferromagnetic"}, "run_times": {"this_property": ["Our DFT code, r²SCAN single point with Bader charges (20 atoms, 384 k-points, spin-polarised): 4.9 min on 16 vCPUs (AMD EPYC)."]}}